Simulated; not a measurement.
{"formula": "Ca3AuN", "space_group": "Pm-3m", "property": "phonon-limited electrical resistivity", "method": {"name": "An attempt at harmonic phonons and their coupling to the electrons by linear response in PBEsol, with spin–orbit coupling", "program": "dft", "known_error": "In our tests on 16 heavy metals it gave 0.6 to 1.3 times the measured resistivities, and typically 0.85 times."}, "notes": ["The second relaxation has no spin–orbit coupling.", "It's in PBEsol since we don't run r²SCAN's linear response with spin–orbit coupling."], "values": {"resistivity_300K_microohm_cm": null}, "structure": {"cell": {"a": 4.804}, "sites": [["Ca", "3c", 0, 0.5, 0.5], ["Au", "1a", 0, 0, 0], ["N", "1b", 0.5, 0.5, 0.5]], "relaxed_in": "r²SCAN", "starting_structure": "a measured one from the Crystallography Open Database"}, "ground_state": {"method": "r²SCAN", "program": "dft", "energy_above_hull_meV_per_atom": 34, "magnetic_order": "none"}, "notes_on_the_results": {"notes": ["No value is given. In PBEsol it has an imaginary harmonic phonon, of 5.2i meV at q = (0.5, 0.5, 0.5) in the reciprocal axes of the cell that is given. The crystal may distort, or be held by its atoms' own motion, or the functional may be wrong. Over the three modes of that frequency, Ca has 100% of the atoms' mean square displacement. Of the mean square motion between Ca and its nearest neighbours (N), nearly all is across the bonds. There were 2 runs, in which the phonons' mesh, the k-points and the Fermi surface's mesh stood for supercells of the following widths. At 14, 29 and 86 Å, some phonons came out imaginary between the calculated wavevectors. At 17, 33 and 99 Å, a calculated phonon was imaginary, at 5.2i meV. For the linear response, the crystal was first relaxed again in PBEsol, where its volume is 2.3% smaller.", "The remaining notes are on the crystal's structure and ground state.", "Spin–orbit coupling takes the ground state's density of states at the Fermi level from 0.49 to 0.38 per eV per atom."]}, "run_times": {"this_property": ["PBEsol single point, 2 runs (5 atoms): 6 s (5×5×5 k-mesh) and 9 s (864 k-points) on 4 vCPUs (Intel Xeon).", "PBEsol relaxation (5 atoms, 500 k-points, 4 steps): 11 s on 4 vCPUs (Intel Xeon).", "PBEsol+SOC DFPT electron–phonon coupling with its ground state, Boltzmann resistivity and Eliashberg equations, completed despite an imaginary phonon (5 atoms, 6×6×6 k-mesh, 3×3×3 q-mesh, 18×18×18 fine k- and q-mesh): 9.3 min on 60 vCPUs (Intel Xeon).", "PBEsol+SOC DFPT electron–phonon coupling with its ground state, Boltzmann resistivity and Eliashberg equations, stopped early after an imaginary phonon (5 atoms, 256 k-points, 32-point q-mesh): 76 s on 60 vCPUs (Intel Xeon).", "Together these used 11 vCPU-hours."]}}